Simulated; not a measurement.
{"formula": "Ca2Ag3Zn", "space_group": "Cm", "property": "Bader charges", "method": {"name": "r²SCAN, with Bader's analysis of the density", "program": "our DFT code", "known_error": "In our tests on over 100 crystals, our DFT code's and VASP's mean charges of an element differed by 0.01 e in the median, and by about 0.3 e at most, in perchlorates, where our DFT code's match a calculation with all the electrons."}, "notes": ["Sites are numbered by element in the order of the structure's list, and are given only where an element's atoms differ by 0.05 e or more.", "A Bader charge is not an oxidation state: in a salt it's usually smaller, and in an alloy it also counts how the atoms share the space.", "Our own script averages the atoms' charges, and gives any maximum of the density on a bond between two like atoms of a non-metal or metalloid to those atoms.", "Electrons between the atoms, as in an electride, count as an atom's unless the density has a maximum there."], "structure": {"cell": {"a": 10.798, "b": 4.631, "c": 7.307, "beta": 132.64}, "sites": [["Ca", "2a", 0, 0, 0], ["Ca", "2a", 0.0986, 0, 0.5952], ["Ag", "2a", 0.3761, 0, 0.1813], ["Ag", "2a", 0.4015, 0, 0.605], ["Ag", "2a", 0.71, 0, 0.3981], ["Zn", "2a", 0.7173, 0, 0.0284]], "relaxed_in": "r²SCAN", "starting_structure": "a calculated one from the Open Quantum Materials Database"}, "values": {"mean_charges_e": {"Ca": 1.39, "Ag": -0.81, "Zn": -0.34}, "charges_of_unlike_sites_e": {"Ag1": -0.86, "Ag2": -0.8, "Ag3": -0.78}, "mean_basin_volumes_Å3": {"Ca": 15.0, "Ag": 27.6, "Zn": 21.8}}, "ground_state": {"method": "r²SCAN", "program": "our DFT code", "energy_above_hull_meV_per_atom": 0, "magnetic_order": "none"}, "run_times": {"this_property": ["Our DFT code, r²SCAN single point with Bader charges (6 atoms, 756 k-points): 44 s on 4 vCPUs (AMD EPYC)."]}}